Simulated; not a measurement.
{"formula": "MnFe2F8", "space_group": "I-42m", "property": "dielectric response", "method": {"name": "r²SCAN+U (U = 1.7 eV on Mn and 2.5 eV on Fe) finite displacements for the vibrations and the Born charges, by forces and Berry phases, and HSE06 perturbation theory for the electronic permittivity, at 0 K, in its magnetic order", "program": "dft", "known_error": "In our tests of this method on magnetic insulators in which HSE06 gave a value, most of them with a U, the electronic permittivity was typically 5% from the measured one (12 crystals, whose mean errors reached 10%), and the static one typically 7% (15, many measured at room temperature, whose mean errors reached 21%)."}, "notes": ["Perturbation theory here doesn't take r²SCAN with spin, so the electronic permittivity is HSE06's, on the same structure.", "The indices and the reflectance, at normal incidence, hold well below the gap and above the vibrations, and the polarisability is by Clausius and Mossotti's relation. A single permittivity is a mean over directions, and the single index and the reflectance follow from the mean electronic permittivity. The principal indices are listed lowest first, and the birefringence is their spread.", "Tensors have x along a and y in the plane of a and b, and a Born tensor is that of the atom at its site's listed position, with a row for each direction of the field. An element's sites are numbered in the structure's order.", "The listed frequencies are harmonic, at Γ and transverse, with each degenerate set given once. Stability away from Γ wasn't calculated.", "The static permittivity is for a cell that keeps its shape, so it leaves out any part from a piezoelectric strain.", "The remaining notes are on the crystal's structure and ground state.", "In our tests on five chlorides and bromides, the gap in r²SCAN with a U was up to 1.5 eV too narrow. We have tested no fluoride, whose gap may be several eV too narrow.", "r²SCAN+U can choose the wrong magnetic order, or give one to a crystal that really has none."], "values": {"static_permittivity": 17.4, "electronic_permittivity": 2.81, "ionic_permittivity": 14.6, "refractive_index": 1.68, "principal_refractive_indices": [1.644, 1.694, 1.694], "birefringence": 0.05, "reflectance_below_the_gap": 0.064, "electronic_polarisability_Å3_per_formula_unit": 11.3, "static_permittivity_tensor": [[10.9, 0, 0], [0, 10.9, 0], [0, 0, 30.5]], "electronic_permittivity_tensor": [[2.87, 0, 0], [0, 2.87, 0], [0, 0, 2.7]], "born_charges_e": [{"site": "Mn", "mean": 2.54, "tensor": [[2.49, 0, 0], [0, 2.49, 0], [0, 0, 2.64]]}, {"site": "Fe", "mean": 3.61, "tensor": [[3.75, 0.15, 0], [0.15, 3.75, 0], [0, 0, 3.35]]}, {"site": "F1", "mean": -1.29, "tensor": [[-1.35, -0.65, 0.31], [-0.65, -1.35, 0.31], [0.3, 0.3, -1.16]]}, {"site": "F2", "mean": -1.16, "tensor": [[-1.15, -0.5, -0.45], [-0.5, -1.15, -0.45], [-0.41, -0.41, -1.18]]}], "infrared_active_frequencies_cm-1": [74, 151, 172, 208, 235, 273, 286, 313, 355, 405, 459, 509, 569], "permittivity_that_each_adds": [8.67, 3.07, 0.15, 0.66, 0.04, 0.03, 0.07, 0.0, 0.06, 0.72, 0.47, 0.61, 0.01], "other_optical_frequencies_cm-1": [102, 119, 193, 258, 296, 296, 335, 397, 567], "highest_polar_longitudinal_frequency_cm-1": 634}, "structure": {"cell": {"a": 4.698, "c": 11.343}, "sites": [["Mn", "2a", 0, 0, 0], ["Fe", "4e", 0, 0, 0.3206], ["F", "8i", 0.2042, 0.2042, 0.1896], ["F", "8i", 0.2171, 0.2171, 0.427]], "relaxed_in": "r²SCAN+U (U = 1.7 eV on Mn and 2.5 eV on Fe)", "starting_structure": "a calculated one from the Open Quantum Materials Database"}, "ground_state": {"method": "r²SCAN+U", "program": "dft", "energy_above_hull_meV_per_atom": 31, "magnetic_order": "antiferromagnetic"}, "notes_on_the_results": {"notes": ["Of the 14.6 that the ions add to the mean permittivity, 8.67 comes from the vibration at 74 cm⁻¹ (kinetic energy 56% Mn and 44% F) and 3.07 from that at 151 cm⁻¹ (68% F and 24% Mn). The polar vibrations' mean frequency, weighted by what each adds and taken over inverse squares, is 91 cm⁻¹.", "The lowest optical vibration's kinetic energy is 56% Mn and 44% F, and the highest one's 99% F.", "For comparison, the crystal was relaxed again and calculated wholly in PBEsol, with a U of 3.5 eV on Fe and 3.9 eV on Mn. Its volume there is 0.6% larger. Its gap on the k-mesh is then 2.64 eV. That gives a mean electronic permittivity of 3.33 and a static one of 20.6, with the lowest vibration at 66 cm⁻¹. That relaxation, and any run in PBEsol with phonons or Berry phases, count in this record's times, but not in its values.", "The remaining notes are on the crystal's structure and ground state.", "The crystal's relaxation began in space group I-4 with 11 atoms in the primitive cell, and ended within 0.03 Å of the higher symmetry of space group I-42m."]}, "run_times": {"this_property": ["r²SCAN+U finite-difference Γ-point phonons with their ground state (22 atoms, 64 k-points, spin-polarised): 2.7 min on 16 vCPUs (Intel Xeon).", "r²SCAN+U single point with Berry-phase polarisation (22 atoms, 108 k-points, spin-polarised): 33 s on 4 vCPUs (Intel Xeon).", "r²SCAN+U single point with Berry-phase polarisation, 13 runs (22 atoms, 108 k-points, spin-polarised): 8 to 49 s each on 16 vCPUs, summing to 5.5 min.", "HSE06 single point (22 atoms, 16 k-points, spin-polarised): 13 s on 16 vCPUs (AMD EPYC).", "HSE06 DFPT permittivity and Born charges with their ground state (22 atoms, 16 k-points, further k-points of its own for the field's response, spin-polarised): 2.1 min on 32 vCPUs (Intel Xeon).", "PBEsol+U single point, 2 runs (22 atoms, spin-polarised): 16 s (36 k-points) and 52 s (144 k-points) on 4 vCPUs (Intel Xeon).", "PBEsol+U relaxation (22 atoms, 36 k-points, spin-polarised, 6 steps): 33 s on 4 vCPUs (Intel Xeon).", "PBEsol+U single point with band energies, 2 runs (22 atoms, 144 k-points, spin-polarised): 14 s (bands at 47 k-points) and 26 s (bands at 25 k-points) on 16 vCPUs.", "PBEsol+U DFPT Γ-point phonons, permittivity and Born charges with their ground state (22 atoms, 64 k-points, further k-points of its own for the field's response, spin-polarised): 3.8 min on 16 vCPUs (Intel Xeon).", "Together these used 4.7 vCPU-hours."]}}